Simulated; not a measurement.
{"formula": "BaYAgTeSe2", "space_group": "Cmcm", "property": "Bader charges", "method": {"name": "r²SCAN+rVV10, with Bader's analysis of the density", "program": "our DFT code", "known_error": "In our tests on over 100 crystals, our DFT code's and VASP's mean charges of an element differed by 0.01 e in the median, and by about 0.3 e at most, in perchlorates, where our DFT code's match a calculation with all the electrons."}, "notes": ["A Bader charge is not an oxidation state: in a salt it's usually smaller, and in an alloy it also counts how the atoms share the space.", "Our own script averages the atoms' charges, and gives any maximum of the density on a bond between two like atoms of a non-metal or metalloid to those atoms.", "The values leave out spin–orbit coupling.", "The remaining notes are on the crystal's structure and ground state.", "r²SCAN+rVV10 puts Cu's and Ag's filled d levels too high, so such a compound's gap is typically 0.6 to 1.1 eV too narrow, and can close.", "With spin–orbit coupling a gap in r²SCAN+rVV10 is usually too narrow, so it needn't be nearer the real one than the gap without."], "structure": {"cell": {"a": 4.293, "b": 14.589, "c": 11.178}, "sites": [["Ag", "4c", 0, 0.4723, 0.25], ["Ba", "4c", 0, 0.772, 0.25], ["Y", "4a", 0, 0, 0], ["Te", "4c", 0, 0.0909, 0.25], ["Se", "8f", 0, 0.3703, 0.0561]], "relaxed_in": "r²SCAN+rVV10", "starting_structure": "a calculated one from the Open Quantum Materials Database"}, "values": {"mean_charges_e": {"Ag": 0.03, "Ba": 1.45, "Y": 1.94, "Te": -1.0, "Se": -1.21}, "mean_basin_volumes_Å3": {"Ag": 20.7, "Ba": 27.8, "Y": 15.7, "Te": 38.4, "Se": 36.1}}, "ground_state": {"method": "r²SCAN+rVV10", "program": "our DFT code", "energy_above_hull_meV_per_atom": 68, "magnetic_order": "none"}, "run_times": {"this_property": ["Our DFT code, r²SCAN+rVV10 single point with Bader charges (12 atoms, 120 k-points): 39 s on 4 vCPUs (AMD EPYC)."]}}